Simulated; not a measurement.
{"formula": "Sm2Co(SO4)2(TeO3)2", "space_group": "P-1", "property": "phonon spectrum", "method": {"name": "harmonic phonons by finite displacements in r²SCAN+U", "program": "Our DFT code for the forces and phonopy 4.13 for the interpolation, with our own scripts for the force constants and sums", "known_error": "In our tests of r²SCAN on magnetic insulators, mostly with a U, the highest optical frequency at Γ, without any longitudinal shift, was typically 1% from the measured one and at worst 35% (17 crystals), and the entropy, which lacks the spins' part, up to 22% too low (4)."}, "notes": ["The force constants are from frozen waves at 8 distinct wavevectors, on a superlattice that is at least 10 Å across.", "The LO–TO splitting is from Born charges and ε∞ found by perturbation theory in our DFT code with PBEsol+U, on the crystal as relaxed in PBEsol+U, with a U of 3.32 eV on Co, so the longitudinal modes and the highest frequency are less sure than the rest.", "The optical frequencies at Γ are without the shift of the longitudinal modes.", "The sums over the modes are given whether or not the crystal survives to each temperature, and leave out anharmonicity, thermal expansion and the spins' part.", "The sums also lack the part of the 4f electrons that are held in the core.", "An instability between the calculated wavevectors could be missed, as could a weak one to a uniform strain.", "The Debye temperature is that of a Debye spectrum with the same mean frequency, and can lie far from the usual one, which rests on the sound waves.", "The dispersion's lines are in the reciprocal axes of the conventional cell, and run from Γ up to the wave that doubles the primitive cell. A point with * is interpolated, which is least sure for the lowest branches, and can make a real mode imaginary. At ζ = 0 the longitudinal modes have their shift for that direction.", "Wavevectors q are in the reciprocal axes of the conventional cell.", "Our tests of these vibrations against measurement had no crystal with a partly filled 4f shell in the core.", "The values leave out spin–orbit coupling.", "The remaining notes are on the crystal's structure and ground state.", "Sm is calculated as trivalent, with its 4f electrons held in the core, so their moment and levels are left out. Its PAW file is pslibrary's, regenerated with an added f projector that was set by agreement with VASP.", "Sm's empty 4f level may really lie below the conduction band, and narrow the gap.", "VASP's runs for spin–orbit coupling didn't start from the ground state's filling of the orbitals, and with a U they may have ended in others.", "In our tests on oxides, the gap in r²SCAN with a U missed measured ones by 0.5 eV on average, and was about as often too wide as too narrow.", "The ground state's values with spin–orbit coupling are our DFT code's without it, plus the changes that VASP finds in r²SCAN+U, since our DFT code can't add it with our PAW files that hold 4f electrons in the core.", "r²SCAN+U can choose the wrong magnetic order, or give one to a crystal that really has none."], "caution": "The crystal's structure or ground state is in some doubt; see the notes after the results.", "values": {"has_imaginary_modes": false, "highest_frequency_cm-1": 1223, "optical_frequencies_at_gamma_cm-1": [58, 83, 87, 96, 100, 112, 123, 133, 134, 144, 149, 156, 161, 164, 169, 173, 184, 185, 191, 193, 203, 223, 224, 227, 245, 246, 264, 265, 288, 309, 367, 384, 408, 411, 423, 432, 454, 469, 480, 482, 586, 594, 597, 599, 633, 644, 655, 657, 694, 705, 761, 772, 988, 1003, 1057, 1083, 1131, 1138, 1153, 1165], "highest_longitudinal_frequency_at_gamma_cm-1": 1222, "frequencies_at_zone_boundary_cm-1": {"q = (0, 1/2, 0)": [20, 44, 58, 66, 78, 87, 91, 104, 107, 121, 126, 136, 138, 148, 155, 161, 168, 170, 178, 184, 186, 192, 193, 208, 216, 217, 240, 248, 252, 261, 267, 316, 316, 359, 401, 403, 407, 426, 431, 458, 472, 481, 484, 592, 594, 599, 600, 643, 650, 655, 665, 703, 719, 759, 776, 997, 1001, 1078, 1083, 1130, 1136, 1154, 1182], "q = (0, 1/2, 1/2)": [37, 45, 54, 79, 85, 88, 90, 109, 113, 121, 126, 132, 137, 145, 150, 161, 161, 175, 177, 184, 186, 193, 199, 218, 220, 232, 235, 238, 245, 261, 273, 296, 314, 367, 384, 406, 409, 422, 439, 450, 480, 480, 494, 586, 596, 600, 603, 635, 645, 659, 663, 696, 706, 772, 776, 988, 1004, 1058, 1086, 1134, 1140, 1150, 1223], "q = (0, 0, 1/2)": [50, 50, 54, 68, 70, 85, 98, 102, 115, 119, 120, 132, 141, 147, 148, 154, 165, 175, 177, 184, 192, 194, 206, 208, 218, 219, 229, 251, 255, 262, 272, 307, 316, 358, 396, 406, 409, 426, 433, 466, 477, 479, 483, 591, 594, 595, 598, 645, 650, 657, 664, 701, 705, 765, 782, 997, 1001, 1075, 1082, 1134, 1140, 1162, 1185], "q = (1/2, 0, 0)": [54, 62, 65, 75, 85, 100, 106, 108, 109, 119, 129, 132, 134, 137, 152, 161, 166, 170, 181, 186, 188, 198, 207, 218, 220, 221, 238, 244, 255, 267, 273, 278, 309, 371, 401, 401, 416, 428, 432, 446, 460, 482, 494, 594, 595, 596, 600, 655, 657, 658, 666, 685, 748, 760, 769, 988, 1001, 1055, 1087, 1140, 1141, 1172, 1188], "q = (1/2, 1/2, 1/2)": [55, 65, 66, 75, 90, 97, 98, 110, 111, 117, 124, 131, 139, 139, 142, 166, 168, 176, 179, 180, 193, 194, 201, 212, 221, 227, 240, 252, 254, 257, 274, 279, 313, 370, 402, 407, 417, 427, 429, 448, 456, 482, 497, 592, 596, 596, 597, 649, 652, 659, 669, 686, 746, 761, 767, 987, 1001, 1055, 1088, 1137, 1142, 1178, 1181], "q = (1/2, 1/2, 0)": [61, 70, 73, 76, 92, 94, 100, 104, 107, 118, 129, 133, 133, 140, 147, 158, 164, 173, 176, 183, 191, 203, 205, 213, 219, 226, 238, 256, 256, 261, 273, 274, 314, 385, 386, 401, 413, 427, 440, 452, 455, 485, 487, 590, 594, 596, 600, 647, 652, 659, 662, 708, 737, 761, 766, 991, 999, 1058, 1078, 1136, 1152, 1175, 1180], "q = (1/2, 0, 1/2)": [64, 66, 69, 79, 85, 91, 93, 103, 108, 116, 123, 127, 134, 146, 151, 166, 169, 175, 178, 182, 190, 197, 202, 218, 223, 223, 236, 257, 258, 260, 270, 272, 313, 386, 389, 406, 414, 421, 435, 444, 461, 481, 496, 591, 594, 598, 599, 648, 653, 656, 660, 712, 737, 758, 769, 990, 999, 1058, 1080, 1139, 1143, 1168, 1196]}, "dispersion_cm-1": {"(ζ, 0, 0)": {"ζ = 0": [0, 0, 0, 58, 83, 88, 96, 100, 112, 123, 134, 134, 144, 149, 157, 163, 164, 173, 176, 185, 185, 191, 199, 206, 224, 225, 227, 245, 263, 264, 282, 300, 309, 367, 384, 411, 414, 430, 432, 454, 478, 480, 489, 590, 594, 598, 599, 639, 644, 657, 660, 705, 737, 761, 772, 988, 1003, 1057, 1083, 1138, 1153, 1165, 1176], "ζ = 1/4*": [32, 39, 63, 81, 82, 90, 95, 103, 118, 120, 129, 131, 135, 144, 150, 160, 169, 173, 175, 187, 188, 192, 203, 204, 219, 226, 235, 257, 260, 265, 268, 289, 311, 370, 391, 405, 414, 429, 432, 453, 466, 481, 493, 592, 594, 596, 600, 643, 655, 658, 659, 696, 744, 758, 772, 988, 1002, 1055, 1086, 1140, 1148, 1166, 1183], "ζ = 1/2": [54, 62, 65, 75, 85, 100, 106, 108, 109, 119, 129, 132, 134, 137, 152, 161, 166, 170, 181, 186, 188, 198, 207, 218, 220, 221, 238, 244, 255, 267, 273, 278, 309, 371, 401, 401, 416, 428, 432, 446, 460, 482, 494, 594, 595, 596, 600, 655, 657, 658, 666, 685, 748, 760, 769, 988, 1001, 1055, 1087, 1140, 1141, 1172, 1188]}, "(0, ζ, 0)": {"ζ = 0": [0, 0, 0, 58, 83, 87, 96, 101, 112, 126, 134, 138, 144, 149, 156, 162, 164, 169, 173, 185, 185, 191, 194, 205, 224, 227, 232, 245, 252, 264, 267, 309, 324, 367, 392, 408, 411, 424, 432, 454, 469, 480, 482, 587, 594, 599, 603, 644, 650, 657, 662, 705, 721, 762, 772, 996, 1003, 1074, 1083, 1131, 1138, 1153, 1181], "ζ = 1/4*": [16, 28, 48, 61, 73, 85, 93, 107, 113, 120, 126, 137, 146, 151, 154, 162, 165, 169, 175, 184, 186, 190, 195, 205, 221, 224, 233, 247, 252, 262, 269, 311, 322, 362, 396, 405, 410, 424, 432, 456, 471, 480, 483, 589, 595, 598, 602, 643, 650, 656, 664, 704, 720, 760, 775, 996, 1002, 1076, 1083, 1131, 1137, 1153, 1182], "ζ = 1/2": [20, 44, 58, 66, 78, 87, 91, 104, 107, 121, 126, 136, 138, 148, 155, 161, 168, 170, 178, 184, 186, 192, 193, 208, 216, 217, 240, 248, 252, 261, 267, 316, 316, 359, 401, 403, 407, 426, 431, 458, 472, 481, 484, 592, 594, 599, 600, 643, 650, 655, 665, 703, 719, 759, 776, 997, 1001, 1078, 1083, 1130, 1136, 1154, 1182]}, "(0, 0, ζ)": {"ζ = 0": [0, 0, 0, 58, 83, 87, 96, 103, 112, 123, 134, 134, 144, 149, 156, 162, 164, 172, 173, 185, 187, 191, 198, 218, 224, 224, 227, 246, 251, 264, 268, 309, 311, 367, 391, 407, 411, 424, 432, 454, 480, 482, 488, 587, 594, 598, 599, 644, 651, 657, 660, 703, 705, 772, 776, 994, 1003, 1072, 1083, 1136, 1138, 1153, 1188], "ζ = 1/4*": [29, 31, 44, 58, 84, 86, 90, 109, 116, 118, 122, 134, 142, 151, 153, 158, 165, 166, 179, 185, 187, 193, 205, 213, 215, 223, 230, 250, 251, 263, 270, 307, 315, 362, 394, 406, 411, 424, 433, 459, 479, 482, 484, 589, 594, 596, 598, 644, 651, 656, 663, 702, 705, 768, 780, 996, 1002, 1073, 1083, 1134, 1139, 1157, 1187], "ζ = 1/2": [50, 50, 54, 68, 70, 85, 98, 102, 115, 119, 120, 132, 141, 147, 148, 154, 165, 175, 177, 184, 192, 194, 206, 208, 218, 219, 229, 251, 255, 262, 272, 307, 316, 358, 396, 406, 409, 426, 433, 466, 477, 479, 483, 591, 594, 595, 598, 645, 650, 657, 664, 701, 705, 765, 782, 997, 1001, 1075, 1082, 1134, 1140, 1162, 1185]}}, "density_of_states": {"bin_width_cm-1": 100, "percent_of_modes": [11, 25, 15, 5, 13, 6, 8, 5, 0, 2, 4, 6, 0]}, "mean_frequency_cm-1": 422, "mean_frequency_by_element_cm-1": {"Sm": 136, "Co": 214, "Te": 185, "S": 685, "O": 474}, "debye_temperature_of_the_mean_frequency_K": 809, "widest_gap_cm-1": 204, "branch_groups": [{"branches": 33, "range_cm-1": [0, 326], "kinetic_energy_percent": {"O": 52, "Sm": 18, "Te": 16}}, {"branches": 10, "range_cm-1": [358, 505], "kinetic_energy_percent": {"O": 94}}, {"branches": 4, "range_cm-1": [586, 605], "kinetic_energy_percent": {"O": 77, "S": 22}}, {"branches": 8, "range_cm-1": [633, 783], "kinetic_energy_percent": {"O": 88}}, {"branches": 2, "range_cm-1": [987, 1004], "kinetic_energy_percent": {"O": 93}}, {"branches": 2, "range_cm-1": [1055, 1096], "kinetic_energy_percent": {"O": 64, "S": 36}}, {"branches": 4, "range_cm-1": [1130, 1223], "kinetic_energy_percent": {"O": 56, "S": 44}}], "zero_point_energy_meV_per_atom": 78.4, "vibrational_free_energy_meV_per_atom": {"50 K": 78, "100 K": 76, "200 K": 65, "298 K": 48, "600 K": -40, "1000 K": -209}, "vibrational_entropy_J_per_K_mol_atoms": {"50 K": 1.9, "100 K": 6.1, "200 K": 14.1, "298 K": 20.5, "600 K": 34.5, "1000 K": 46.3}, "isochoric_heat_capacity_J_per_K_mol_atoms": {"50 K": 3.8, "100 K": 8.6, "200 K": 14.3, "298 K": 17.7, "600 K": 22.2, "1000 K": 23.8}, "isochoric_specific_heat_at_298_K_J_per_g_K": 0.411, "mean_on_site_force_constant_N_per_m": {"Sm": 211, "Co": 189, "Te": 489, "S": 1229, "O": 300}, "rms_displacement_along_one_axis_at_298_K_Å": {"Sm": 0.086, "Co": 0.088, "Te": 0.089, "S": 0.09, "O": 0.116}, "rms_displacement_along_one_axis_at_0_K_Å": {"Sm": 0.033, "Co": 0.041, "Te": 0.035, "S": 0.042, "O": 0.062}, "rms_displacement_by_axis_at_298_K_Å": {"Sm": {"a": 0.087, "b": 0.085, "c": 0.084}, "Co": {"a": 0.084, "b": 0.095, "c": 0.084}, "Te": {"a": 0.081, "b": 0.093, "c": 0.086}, "S": {"a": 0.099, "b": 0.087, "c": 0.083}, "O": {"a": 0.121, "b": 0.118, "c": 0.111}}}, "structure": {"cell": {"a": 5.333, "b": 7.908, "c": 8.184, "alpha": 64.69, "beta": 72.67, "gamma": 86.44}, "sites": [["Sm", "2i", 0.0861, 0.2503, 0.5179], ["Co", "1a", 0, 0, 0], ["Te", "2i", 0.4808, 0.7313, 0.1572], ["S", "2i", 0.2239, 0.7528, 0.7519], ["O", "2i", 0.0791, 0.5945, 0.7616], ["O", "2i", 0.1234, 0.778, 0.9273], ["O", "2i", 0.1789, 0.9213, 0.5875], ["O", "2i", 0.2524, 0.9234, 0.1646], ["O", "2i", 0.2535, 0.5655, 0.3926], ["O", "2i", 0.2798, 0.1913, 0.7556], ["O", "2i", 0.4928, 0.2752, 0.2827]], "relaxed_in": "r²SCAN+U (U = 2.3 eV on Co)", "starting_structure": "a calculated one from the Materials Project"}, "ground_state": {"method": "r²SCAN+U", "program": "our DFT code", "energy_above_hull_meV_per_atom": 0, "magnetic_order_without_4f_moments": "ferromagnetic", "kind_of_order_is_decided_in_this_method": false}, "notes_on_the_results": {"notes": ["The zone's boundary is listed only where a wave doubles the cell. The softest mode there has 33% of its kinetic energy on Sm, 32% on O, 20% on Te and 10% on S, and moves the atoms mostly along a. O moves furthest.", "The forces are those of its calculated ferromagnetic order at 0 K.", "The remaining notes are on the crystal's structure and ground state.", "The magnetic order is undecided, since the lowest states are too close to rank with confidence.", "The gap depends on the order: in r²SCAN+U and on the same k-points, another state, with opposed spins and no net moment, has a gap that is 0.08 eV wider."]}, "run_times": {"this_property": ["Our DFT code, r²SCAN+U single point, 308 runs (spin-polarised): from 26 s (21 atoms, 64 k-points) to 2.6 min (42 atoms, 32 k-points) on 16 vCPUs, summing to 6.9 h.", "Our DFT code, PBEsol+U single point, 3 runs (21 atoms, spin-polarised): from 17 s to 1.8 min (both of those: 45 k-points) on 16 vCPUs (AMD EPYC), summing to 3.1 min.", "Our DFT code, PBEsol+U single point, 2 runs (21 atoms, 24 k-points, spin-polarised, light settings): 21 to 33 s each on 4 vCPUs (AMD EPYC).", "Our DFT code, PBEsol+U search for the lowest filling of the orbitals, 2 runs (21 atoms, 12 k-points, spin-polarised, light settings): 20 to 81 s each on 4 vCPUs (AMD EPYC).", "Our DFT code, PBEsol+U relaxation (21 atoms, 45 k-points, spin-polarised, 15 steps): 4.0 min on 16 vCPUs (AMD EPYC).", "Our DFT code, PBEsol+U single point with band energies, 3 runs (21 atoms, 140 k-points, spin-polarised): from 42 s (bands at 15 k-points) to 64 s (bands at 152 k-points) on 16 vCPUs (AMD EPYC), summing to 2.6 min.", "Our DFT code, PBEsol+U DFPT permittivity and Born charges with their ground state (21 atoms, 45 k-points, spin-polarised): 3.3 min on 16 vCPUs (AMD EPYC).", "phonopy, phonon spectrum and thermal properties from given force constants (21 atoms): 9 s on 4 vCPUs (AMD EPYC).", "phonopy, phonon density of states from given force constants (21 atoms): 4 s on 4 vCPUs (AMD EPYC).", "phonopy, phonon dispersion from given force constants (21 atoms): 1 s on 4 vCPUs (AMD EPYC).", "Together these used 113 vCPU-hours."]}}